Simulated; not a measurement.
{"formula": "Sb5O7F", "space_group": "C2/m", "property": "Bader charges", "method": {"name": "r²SCAN+rVV10, with Bader's analysis of the density", "program": "our DFT code", "known_error": "In our tests on over 100 crystals, our DFT code's and VASP's mean charges of an element differed by 0.01 e in the median, and by about 0.3 e at most, in perchlorates, where our DFT code's match a calculation with all the electrons."}, "notes": ["Sites are numbered by element in the order of the structure's list, and are given only where an element's atoms differ by 0.05 e or more.", "A Bader charge is not an oxidation state: in a salt it's usually smaller, and in an alloy it also counts how the atoms share the space.", "Our own script averages the atoms' charges, and gives any maximum of the density on a bond between two like atoms of a non-metal or metalloid to those atoms.", "The values leave out spin–orbit coupling.", "The remaining notes are on the crystal's structure and ground state.", "The gap in r²SCAN+rVV10 is typically 20 to 30% too narrow, by our tests."], "caution": "The crystal's structure or ground state is in some doubt; see the notes after the results.", "values": {"mean_charges_e": {"Sb": 1.96, "O": -1.29, "F": -0.81}, "charges_of_unlike_sites_e": {"Sb1": 1.91, "Sb2": 1.96, "Sb3": 1.99, "Sb4": 2.01, "Sb5": 1.94}, "mean_basin_volumes_Å3": {"Sb": 21.1, "O": 13.6, "F": 17.7}}, "structure": {"cell": {"a": 19.964, "b": 4.08, "c": 11.65, "beta": 111.08}, "sites": [["Sb", "4i", 0.056, 0, 0.4193], ["Sb", "4i", 0.0707, 0, 0.1357], ["Sb", "4i", 0.2809, 0, 0.6607], ["Sb", "4i", 0.3277, 0, 0.967], ["Sb", "4i", 0.3585, 0, 0.3416], ["O", "4i", 0.1188, 0, 0.3218], ["O", "4i", 0.1346, 0, 0.5858], ["O", "4i", 0.1505, 0, 0.0708], ["O", "4i", 0.2456, 0, 0.7986], ["O", "4i", 0.2664, 0, 0.3648], ["O", "4i", 0.3823, 0, 0.8336], ["O", "4i", 0.4213, 0, 0.5266], ["F", "4i", 0.4387, 0, 0.0711]], "relaxed_in": "r²SCAN+rVV10", "starting_structure": "a calculated one from the Alexandria database"}, "ground_state": {"method": "r²SCAN+rVV10", "program": "our DFT code", "energy_above_hull_meV_per_atom": 93, "magnetic_order": "none"}, "notes_on_the_results": {"notes": ["The remaining notes are on the crystal's structure and ground state.", "The crystal's relaxation began in space group P-1 with 26 atoms in the primitive cell, and ended within 0.03 Å of the higher symmetry of space group C2/m.", "Another structure of this formula, one from the Materials Project in space group P2_1/c, lies 13 meV per atom below the crystal."]}, "run_times": {"this_property": ["Our DFT code, r²SCAN+rVV10 single point with Bader charges (26 atoms, 108 k-points): 47 s on 16 vCPUs (Intel Xeon)."]}}